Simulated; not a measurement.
{"formula": "C6H8N2O2", "space_group": "P-1", "property": "refractive index and optical absorption", "method": {"name": "r²SCAN+rVV10 by independent particles, moved to HSE06's gap, without excitons, local fields, phonons or spin–orbit coupling", "program": "dft", "known_error": "In our tests on three crystals of molecules or rare-gas atoms the refractive index was 6 to 9% too high, partly because their relaxed cells are denser than the measured ones."}, "notes": ["Local fields, which are strong in a molecule or a molecular ion, would lower the index most along its bonds, and can halve the birefringence, though they hardly changed a carbonate's.", "The onsets rest on HSE06's gap, which is too narrow in such crystals, and leave out excitons, which lower a real edge and so take back much of that error, or reverse it. In our two tests, that gap lay 0.3 and 0.4 eV above the measured edge of absorption.", "Coordinates of k are in the reciprocal axes of the conventional cell.", "The remaining notes are on the crystal's structure and ground state.", "In a crystal of molecules, the gap in r²SCAN+rVV10 was typically 35 to 45% narrower than by G₀W₀ in our tests."], "values": {"refractive_index_at_long_wavelengths": 1.73, "electronic_permittivity": 3.0, "refractive_index_at_589_nm": 1.77, "refractive_index_at_589_nm_by_polarisation": {"at 34° from a": 1.51, "at 49° from b": 1.78, "at 37° from c": 1.99}, "birefringence_at_long_wavelengths": 0.424, "birefringence_at_589_nm": 0.478, "abbe_number": 26, "onset_of_direct_absorption_at_1_per_μm_eV": 4.65, "onset_above_band_gap_eV": 0.14, "onset_of_direct_absorption_at_10_per_μm_eV": 4.68, "direct_absorption_at_589_nm_per_μm": 0, "efficiency_of_an_ideal_solar_cell_0.5_μm_thick_by_direct_absorption_percent": 0.0}, "structure": {"cell": {"a": 3.788, "b": 5.698, "c": 14.15, "alpha": 100.56, "beta": 96.58, "gamma": 90.84}, "sites": [["C", "2i", 0.0206, 0.2163, 0.224], ["C", "2i", 0.1367, 0.5085, 0.3819], ["C", "2i", 0.1744, 0.4439, 0.2763], ["C", "2i", 0.2366, 0.3065, 0.0771], ["C", "2i", 0.255, 0.7636, 0.4284], ["C", "2i", 0.3415, 0.5853, 0.2268], ["H", "2i", 0.048, 0.9934, 0.9144], ["H", "2i", 0.1416, 0.5254, 0.6093], ["H", "2i", 0.1125, 0.892, 0.391], ["H", "2i", 0.2057, 0.8011, 0.504], ["H", "2i", 0.2837, 0.3807, 0.4194], ["H", "2i", 0.4625, 0.7591, 0.2591], ["H", "2i", 0.5027, 0.6241, 0.0931], ["H", "2i", 0.4615, 0.2035, 0.5733], ["O", "2i", 0.1475, 0.9271, 0.7416], ["O", "2i", 0.2645, 0.2469, 0.9891], ["N", "2i", 0.0672, 0.164, 0.126], ["N", "2i", 0.3729, 0.5175, 0.1302]], "relaxed_in": "r²SCAN+rVV10", "starting_structure": "a measured one from the Crystallography Open Database"}, "ground_state": {"method": "r²SCAN+rVV10", "program": "dft", "energy_above_hull_meV_per_atom": 115, "magnetic_order": "none"}, "notes_on_the_results": {"notes": ["Every transition is moved up by 0.86 eV, which makes the least direct gap 4.65 eV, as in HSE06. The band gap in HSE06 is 4.50 eV, and without phonons nothing is absorbed between the two.", "The transition across r²SCAN+rVV10's least direct gap, at the zone-boundary point k = (0, 0.5, 0), is forbidden or nearly so: its Kane energy 2|p|²/m is under 0.01 eV. The first transition at that point whose mean Kane energy is 1 eV or more lies 0.07 eV higher. But absorption is strong just above that gap, so the transition across the least direct gap doesn't describe the edge.", "Some polarisation reaches 1 per μm at 4.65 eV, and at 4.86 eV all of them do, a spread of 0.21 eV. The first polarisation lies at 48° from c and the last at 44° from c, 89° apart.", "Up to 12 eV, the mean ε₂, smoothed by 0.1 eV, has peaks of 4.2 at 4.9 eV, 2.0 at 6.0 eV, 3.2 at 7.4 eV and 1.2 at 8.9 eV.", "The remaining notes are on the crystal's structure and ground state.", "Its volume ends 6% smaller than in the measured structure from which it began. The calculation leaves out thermal and zero-point expansion."]}, "run_times": {"this_property": ["HSE06 single point with band energies (36 atoms, 24 k-points, bands at 5 k-points): 10 s on 16 vCPUs (AMD EPYC).", "r²SCAN+rVV10 single point with independent-particle optics (36 atoms, 64 k-points, 16-point k-mesh for the optics, 133 bands, k·p interpolation between the k-points): 22 s on 16 vCPUs (Intel Xeon).", "r²SCAN+rVV10 single point with independent-particle optics (36 atoms, 64 k-points, 1 k-point for the optics, 52 empty bands): 26 s on 16 vCPUs (Intel Xeon).", "Together these used 15 vCPU-minutes."]}}